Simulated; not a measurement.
{"formula": "FeSi2", "space_group": "Cmce", "property": "relaxed structure and ground state", "method": {"name": "PBEsol", "program": "dft", "in_general": "The crystal is relaxed with density functional theory in a plane-wave PAW code, using PBEsol, a GGA functional, with spin. DFT starts from a learned potential's guess (PET-MAD or PET-OMat) where that lies near the starting structure, and from the starting structure too where the guess goes far. A few collinear magnetic orders are tried wherever a moment survives, and the relaxation keeps the starting symmetry unless such an order lowers it. All this is at 0 K, for perfectly ordered crystals, without zero-point energy, spin–orbit coupling, a Hubbard U or long-range dispersion forces."}, "values": {"volume_Å3_per_atom": 12.17, "density_g_per_cm3": 5.1, "formation_energy_eV_per_atom": -0.552, "band_gap_eV": 0.74, "least_direct_gap_eV": 0.79, "magnetic_order": "none"}, "structure": {"cell": {"a": 9.783, "b": 7.708, "c": 7.745}, "sites": [["Fe", "8d", 0.2162, 0, 0], ["Fe", "8f", 0, 0.1922, 0.1874], ["Si", "16g", 0.1265, 0.0449, 0.7266], ["Si", "16g", 0.1284, 0.2263, 0.4499]], "relaxed_in": "PBEsol", "starting_structure": "a measured one from the Crystallography Open Database", "before_relaxation": {"space_group": "Cmce", "cell": {"a": 9.863, "b": 7.791, "c": 7.833}, "sites": [["Fe", "8d", 0.2146, 0, 0], ["Fe", "8f", 0, 0.1914, 0.1851], ["Si", "16g", 0.1273, 0.045, 0.7261], ["Si", "16g", 0.1282, 0.2254, 0.4488]]}}, "measured": ["Measured at an unlisted temperature: a = 9.863 Å, b = 7.791 Å and c = 7.833 Å (Dusausoy et al., Acta Crystallographica B 27, 1209, 1971; COD 2106045). The relaxed volume is 3.0% smaller. In the measured cell, the relaxed fractional coordinates put every atom within 0.02 Å of its measured place."], "notes_on_the_results": {"notes": ["Relaxed FeSi₂: space group Cmce, 24 atoms in the primitive cell, 12.17 Å³ per atom, 5.10 g/cm³", "Neighbours: Fe1 has 8 Si at 2.31 to 2.36 Å and 2 Fe at 2.96 Å. Fe2 has 8 Si (4 at 2.31, 2 at 2.39 and 2 at 2.40 Å) and 2 Fe at 2.96 Å. Si1 has 4 Fe at 2.31 to 2.39 Å and 5 Si at 2.44 to 2.56 Å. Si2 has 4 Fe (2 at 2.31, 1 at 2.35 and 1 at 2.40 Å) and 5 Si at 2.47 to 2.56 Å.", "Formation energy: −0.552 eV per atom, from hcp Fe (space group P6_3/mmc, antiferromagnetic in PBEsol, unlike the real metal; PBEsol puts this form 37 meV per atom lower than bcc Fe) and Si (space group Fd-3m).", "Magnetism: no moments survive from a start with parallel spins.", "Band gap (PBEsol): 0.74 eV, indirect, from the zone-boundary point k = (1, 0, 0) to a point near k = (0.05, 0, 0.29). The least direct gap is 0.79 eV, at a point near k = (0, 0, 0.3). Here k is in the reciprocal axes of the conventional cell."]}, "run_times": {"this_calculation": ["PBEsol single point, 2 runs (24 atoms): 11 s (128 k-points) and 13 s (36 k-points, spin-polarised) on 4 vCPUs (AMD EPYC).", "PBEsol relaxation (24 atoms, 60 k-points, 5 steps): 13 s on 16 vCPUs (Intel Xeon).", "PBEsol single point with band energies (24 atoms, 72 k-points, bands at 102 k-points): 10 s on 16 vCPUs (AMD EPYC).", "PBEsol single point with band energies (24 atoms, 72 k-points, bands at 12 k-points): 10 s on 4 vCPUs (AMD EPYC).", "Together these used 8.4 vCPU-minutes."]}}